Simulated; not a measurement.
{"formula": "Ti5AuAl2", "space_group": "I4/mmm", "property": "orbital make-up of the electronic states", "method": {"name": "r²SCAN, with Löwdin's projections of the states", "program": "our DFT code", "known_error": "In our tests on 61 crystals, our DFT code and VASP agreed within 0.05 eV on a centre and 1 point on a share nine times in ten, but another choice of orbitals often changes a share by 10 to 60% of itself, and typically moves a centre by 0.1 eV, or by 0.3 for an early metal's d and 0.7 for a metal's p."}, "notes": ["Our DFT code projects the states on free atoms' orbitals, made orthogonal by Löwdin's method, and our own script averages over energy, so counts and shares are approximate.", "A shell's centre is the mean energy of the middle 80% of its filled states, over all its element's atoms, and its marks are the means around their 10% and 90% points. Its count includes its share of the bonds, so a formally empty shell has one too.", "Energies are from the Fermi level, and states are counted down to −12 eV, or −17 for Ti 3d and Al 3p. A shell may have gaps between its marks, so its centre is a mean and needn't be a level. Weight in a distant band can pull a mark far out, and the centre too.", "Densities of states are of both spins, and are converged to about 5%, except beside narrow peaks and in dips. Those at the Fermi level are averaged over about 0.1 eV, so beside a steep edge they take in its tail.", "The rest of the states lies in shells that aren't named, such as most elements' outer s, or in no orbital, as between the atoms. Most metals' empty p shells aren't projected on, so their neighbours' counts and shares take in part of that weight.", "These states are calculated without spin–orbit coupling, which would split Au 5d.", "The remaining notes are on the crystal's structure and ground state.", "r²SCAN can give a metal moments that are too large, or that the real one lacks, and can choose the wrong order."], "caution": "The crystal's structure or ground state is in some doubt; see the notes after the results.", "structure": {"cell": {"a": 4.004, "c": 16.534}, "sites": [["Ti", "2a", 0, 0, 0], ["Ti", "8g", 0, 0.5, 0.128], ["Au", "2b", 0, 0, 0.5], ["Al", "4e", 0, 0, 0.2497]], "relaxed_in": "r²SCAN", "starting_structure": "a calculated one from the Alexandria database"}, "values": {"filled_shells": {"Ti 3d": {"electrons_per_atom": 2.9, "centre_eV": -1.39, "lower_mark_eV": -4.2, "upper_mark_eV": -0.3}, "Au 5d": {"electrons_per_atom": 9.5, "centre_eV": -5.31, "lower_mark_eV": -5.7, "upper_mark_eV": -4.3}, "Al 3p": {"electrons_per_atom": 2.5, "centre_eV": -3.1, "lower_mark_eV": -6.7, "upper_mark_eV": -1.1}}, "states_at_the_fermi_level_per_eV_per_atom": 0.69, "mean_states_per_eV_per_atom_in_ranges_from_the_fermi_level": {"−1.5 to 0 eV": 0.95, "−0.3 to 0 eV": 0.72, "0 to 0.3 eV": 0.78, "0 to 1.5 eV": 0.97}, "shares_at_the_fermi_level_percent": {"Ti 3d": 83, "Al 3p": 6, "Au 5d": 2, "the rest": 8}, "states_at_the_fermi_level_per_eV_per_atom_of_its_element": {"Ti 3d": 0.91, "Au 5d": 0.12, "Al 3p": 0.17}}, "ground_state": {"method": "r²SCAN", "program": "our DFT code", "energy_above_hull_meV_per_atom": 65, "magnetic_order": "antiferromagnetic", "kind_of_order_is_decided_in_this_method": false}, "notes_on_the_results": {"notes": ["Within 1.5 eV of the Fermi level the density of states, per eV and atom and averaged over about 0.1 eV, is highest (1.24) at −0.80 eV. Within 1.5 eV of the Fermi level it is lowest (0.67) at −0.05 eV.", "The remaining notes are on the crystal's structure and ground state.", "The magnetic order is undecided, since the lowest states are too close to rank with confidence."]}, "run_times": {"this_property": ["Our DFT code, r²SCAN single point with density of states (16 atoms, 243 k-points, 1,024-point k-mesh for the density of states, spin-polarised): 66 s on 16 vCPUs (AMD EPYC)."]}}